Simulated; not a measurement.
{"formula": "VFePd14", "space_group": "P4/mmm", "property": "electric field gradients and quadrupole couplings", "method": {"name": "r²SCAN", "program": "our DFT code", "known_error": "In our tests on 74 crystals, none a known magnet or with a U, 83 quadrupole couplings lay typically 10% from the measured ones, but small ones can be far off, and in four salts with nearly degenerate d orbitals Fe's Mössbauer splittings were mostly 1.6 to 3 times too large."}, "notes": ["The gradients are for atoms at rest. Vzz is the tensor's principal value of largest size. A coupling is the size of eQVzz/h, for the isotope's tabulated quadrupole moment Q (Stone, IAEA, INDC(NDS)-0833, 2021). A site's number counts its element's sites in the structure's order.", "The gradients are those of the magnetic state, whose order, uneven filling of the orbitals or slight distortion can give a site a gradient or an asymmetry that the structure's symmetry forbids. Where it makes a site's atoms differ, the largest is given. An NQR line leaves out the hyperfine field of that order, which would split it.", "The remaining notes are on the crystal's structure and ground state.", "r²SCAN puts the magnetic metals Cr, Fe and Co too low in energy beside many of their compounds, so one that has been made can seem unstable, most of all where that element is among its competing phases.", "r²SCAN can give a metal moments that are too large, or that the real one lacks, and can choose the wrong order."], "caution": "Some of these results are doubtful; see the notes after them.", "structure": {"cell": {"a": 5.509, "c": 7.745}, "sites": [["V", "1a", 0, 0, 0], ["Fe", "1c", 0.5, 0.5, 0], ["Pd", "1b", 0, 0, 0.5], ["Pd", "1d", 0.5, 0.5, 0.5], ["Pd", "2e", 0, 0.5, 0.5], ["Pd", "2f", 0, 0.5, 0], ["Pd", "8r", 0.2494, 0.2494, 0.2414]], "relaxed_in": "r²SCAN", "starting_structure": "a calculated one from the Alexandria database"}, "values": {"sites": {"V": {"Vzz_1e21_V_per_m2": -0.86, "asymmetry": 0.0, "Vzz_axis": "along c", "isotope": "51V", "quadrupole_coupling_size_MHz": 1.08, "highest_NQR_line_MHz": 0.232}, "Fe": {"Vzz_1e21_V_per_m2": -2.07, "asymmetry": 0.0}, "Pd1": {"Vzz_1e21_V_per_m2": -1.88, "asymmetry": 0.0, "isotope": "105Pd", "quadrupole_coupling_size_MHz": 30.0, "highest_NQR_line_MHz": 9.0}, "Pd2": {"Vzz_1e21_V_per_m2": -2.74, "asymmetry": 0.0, "isotope": "105Pd", "quadrupole_coupling_size_MHz": 43.7, "highest_NQR_line_MHz": 13.1}, "Pd3": {"Vzz_1e21_V_per_m2": 0.29, "asymmetry": 0.49, "isotope": "105Pd", "quadrupole_coupling_size_MHz": 4.67, "highest_NQR_line_MHz": 1.34}, "Pd4": {"Vzz_1e21_V_per_m2": -4.55, "asymmetry": 0.93, "isotope": "105Pd", "quadrupole_coupling_size_MHz": 72.6, "highest_NQR_line_MHz": 19.4}, "Pd5": {"Vzz_1e21_V_per_m2": 2.66, "asymmetry": 0.85, "isotope": "105Pd", "quadrupole_coupling_size_MHz": 42.4, "highest_NQR_line_MHz": 11.5}}}, "ground_state": {"method": "r²SCAN", "program": "our DFT code", "energy_above_hull_meV_per_atom": 17, "magnetic_order": "ferrimagnetic"}, "notes_on_the_results": {"notes": ["At V, a coarser mesh of k-points changes the gradient by 7%.", "By Löwdin's projections, V's d orbitals hold 3.64 electrons, and dxy + dx²−y² − (dxz + dyz)/2 − dz² is −0.03, with z along the axis of Vzz. These counts move charge from anions to cations, so they compare only between sites with like neighbours, and to about 0.03 electron. A positive imbalance makes Vzz more positive, but uneven p orbitals, which aren't counted, often outweigh it.", "The gradient at Pd1, Pd2, Pd3, Pd4 and Pd5 is what is left of large parts that cancel. In our repeats of gradients over 0.3 × 10²¹ V/m² that passed our other checks, our DFT code's and VASP's sizes differed by over a quarter at 3 of 36 sites of Pd and 12 of 55 of Pt.", "At Fe, Pd1, Pd2, Pd3, Pd4 and Pd5, a coarser mesh of k-points may change the gradient by up to a quarter, or by 0.04 × 10²¹ V/m² where it is small.", "Where the asymmetry is near 1, Vzz's sign and axis say little."]}, "run_times": {"this_property": ["Our DFT code, r²SCAN single point with electric field gradients, 2 runs (16 atoms, spin-polarised): 4.2 min (392 k-points) and 11 min (768 k-points) on 4 vCPUs (Intel Xeon).", "Our DFT code, r²SCAN single point (16 atoms, 864 k-points, spin-polarised): 12 min on 4 vCPUs (Intel Xeon).", "Together these used 1.9 vCPU-hours."]}}